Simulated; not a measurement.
{"formula": "Mn(PF6)2", "space_group": "P-1", "property": "electric field gradients and quadrupole couplings", "method": {"name": "r²SCAN+U+rVV10 (U = 1.7 eV on Mn)", "program": "dft", "known_error": "In our tests on 74 crystals, none a known magnet or with a U, 83 quadrupole couplings lay typically 10% from the measured ones, but small ones can be far off, and in four salts with nearly degenerate d orbitals Fe's Mössbauer splittings were mostly 1.6 to 3 times too large."}, "notes": ["The gradients are for atoms at rest. Vzz is the tensor's principal value of largest size. A coupling is the size of eQVzz/h, for the isotope's tabulated quadrupole moment Q (Stone, IAEA, INDC(NDS)-0833, 2021). A site's number counts its element's sites in the structure's order.", "The gradients are those of the magnetic state, whose order, uneven filling of the orbitals or slight distortion can give a site a gradient or an asymmetry that the structure's symmetry forbids. Where it makes a site's atoms differ, the largest is given. An NQR line leaves out the hyperfine field of that order, which would split it.", "The remaining notes are on the crystal's structure and ground state.", "In our tests on five chlorides and bromides, the gap in r²SCAN with a U was up to 1.5 eV too narrow. We have tested no fluoride, whose gap may be several eV too narrow.", "r²SCAN+U+rVV10 can choose the wrong magnetic order, or give one to a crystal that really has none."], "caution": "Some of these results are doubtful; see the notes after them.", "structure": {"cell": {"a": 4.787, "b": 5.199, "c": 8.165, "alpha": 74.35, "beta": 90.19, "gamma": 62.11}, "sites": [["Mn", "1a", 0, 0, 0], ["P", "2i", 0.2504, 0.5103, 0.7375], ["F", "2i", -0.0039, 0.7179, 0.574], ["F", "2i", 0.0045, 0.712, 0.8562], ["F", "2i", 0.0791, 0.2895, 0.788], ["F", "2i", 0.4157, 0.7145, 0.7163], ["F", "2i", 0.5057, 0.714, 0.3522], ["F", "2i", 0.5039, 0.7171, 0.0714]], "relaxed_in": "r²SCAN+U+rVV10 (U = 1.7 eV on Mn)", "starting_structure": "a guess, made by putting other elements into another crystal's structure, and relaxing or resizing it with learned potentials"}, "values": {"sites": {"Mn": {"Vzz_1e21_V_per_m2": 0.96, "asymmetry": 0.93, "Vzz_axis": "at 45° to its shortest bond (to F)", "isotope": "55Mn", "quadrupole_coupling_size_MHz": 7.66, "highest_NQR_line_MHz": 2.05}, "P": {"Vzz_1e21_V_per_m2": 1.17, "asymmetry": 0.23}, "F1": {"Vzz_1e21_V_per_m2": 19.9, "asymmetry": 0.01}, "F2": {"Vzz_1e21_V_per_m2": 19.4, "asymmetry": 0.15}, "F3": {"Vzz_1e21_V_per_m2": 20.1, "asymmetry": 0.12}, "F4": {"Vzz_1e21_V_per_m2": 19.6, "asymmetry": 0.01}, "F5": {"Vzz_1e21_V_per_m2": 19.6, "asymmetry": 0.03}, "F6": {"Vzz_1e21_V_per_m2": 18.5, "asymmetry": 0.18}}}, "ground_state": {"method": "r²SCAN+U+rVV10", "program": "dft", "energy_above_hull_meV_per_atom": 0, "magnetic_order": "antiferromagnetic"}, "notes_on_the_results": {"notes": ["By Löwdin's projections, Mn's d orbitals hold 5.15 electrons, and dxy + dx²−y² − (dxz + dyz)/2 − dz² is +0.01, with z along the axis of Vzz. These counts move charge from anions to cations, so they compare only between sites with like neighbours, and to about 0.03 electron. A positive imbalance makes Vzz more positive, but uneven p orbitals, which aren't counted, often outweigh it.", "Where the asymmetry is near 1, Vzz's sign and axis say little."]}, "run_times": {"this_property": ["r²SCAN+U+rVV10 single point with electric field gradients (30 atoms, 128 k-points, spin-polarised): 64 s on 16 vCPUs (AMD EPYC).", "r²SCAN+U+rVV10 single point (30 atoms, 128 k-points, spin-polarised): 88 s on 16 vCPUs (AMD EPYC).", "Together these used 41 vCPU-minutes."]}}